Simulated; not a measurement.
{"formula": "SrMgRuGa2", "space_group": "P4/mmm", "property": "optical response and colour of a metal", "method": {"name": "r²SCAN", "program": "dft", "known_error": "In our tests on 21 metals, its reflectance near 633 nm missed the measured one by 4 percentage points in the median, but by 19 to 28 in copper, TiN and AuAl₂, and in an earlier test by 38 in VN."}, "notes": ["The spectrum is that of independent particles, without local fields or spin–orbit coupling. The free electrons' damping isn't calculated, but taken as 0.1 eV. The transitions between bands are smeared by 0.1 eV, and their lifetimes, which would smooth peaks and dips, are left out.", "A reflectance is a flat surface's at normal incidence, and the colour is that of its mirror reflection in daylight. They and ε are means over polarisations. The film is free-standing and has that mean ε, and the sunlight is AM1.5G. The sphere is far smaller than the wavelength, and a value for a range is a mean over photon energy.", "The lowest plasmon is taken as the first energy at which ε₁ rises through zero with an ε₂ under 2, or under 5 if that zero is sharp. The strongest peak of energy loss can lie far higher."], "structure": {"cell": {"a": 4.812, "c": 4.931}, "sites": [["Sr", "1a", 0, 0, 0], ["Mg", "1c", 0.5, 0.5, 0], ["Ru", "1d", 0.5, 0.5, 0.5], ["Ga", "2e", 0, 0.5, 0.5]], "relaxed_in": "r²SCAN", "starting_structure": "a calculated one from the Alexandria database"}, "values": {"unscreened_plasma_energy_of_free_electrons_eV": 3.03, "least_unscreened_plasma_energy_over_polarisations_eV": 2.97, "polarisation_of_plasmon_and_onset": "none, as they are those of the mean ε", "lowest_plasmon_eV": 0.78, "interband_onset_eV": 0.63, "width_of_clear_window_above_plasmon_eV": 0.0, "reflectance_percent": {"450 nm": 42, "550 nm": 39, "633 nm": 39, "650 nm": 39}, "permittivity_at_633_nm": {"ε1": 12, "ε2": 11}, "interband_ε2": {"0.5 eV": 0.8, "0.75 eV": 1.2, "1 eV": 1.5, "1.25 eV": 3.9, "1.5 eV": 7.0, "2 eV": 11, "3 eV": 15, "5 eV": 6.0}, "colour_CIELAB": {"L*": 69, "a*": 2, "b*": -3, "C*": 4}, "sunlight_absorbed_by_an_opaque_piece_percent": 62, "daylight_through_a_10_nm_film_percent": 34, "width_of_hyperbolic_range_eV": 0.0, "absorption_of_a_small_sphere_in_water_um2_per_um3": {"400 to 700 nm": 10, "700 to 1350 nm": 3.0}, "mean_interband_ε2_from_800_to_2500_nm": 2.8}, "ground_state": {"method": "r²SCAN", "program": "dft", "energy_above_hull_meV_per_atom": 30, "magnetic_order": "none"}, "notes_on_the_results": {"notes": ["The free electrons' plasma energy is 3.03 eV (3.1 across c and 3.0 along c). With the transitions between bands, the lowest plasmon lies at 0.78 eV, where the mean ε₁ rises through zero and ε₂, with the free electrons' part, is 3.1. With such a loss a zero counts only if its width is under a fifth of its energy, and this one's width is 0.16 eV, which depends on the assumed damping. By axis, the lowest plasmons are: none under 8 eV (a zero at 0.75 eV is too damped) across c and 0.86 eV along c.", "Up to 8 eV, the mean ε₂ of the transitions between bands has local peaks of 15 at 2.9 eV and 16 at 4.0 eV. It first reaches 1 at 0.63 eV. It is over 1 at the plasmon, so no clear window, in which it would stay under 1, opens there.", "At 633 nm, depending on the polarisation, it reflects 41% across c and 36% along c, a contrast of 5 points.", "Between 0.5 and 5 eV, a small sphere of it in water absorbs with its most prominent peak at 0.75 eV, where its cross-section for each volume is 19 μm² per μm³ and ε is −3.9 + 2.4i for the polarisation that absorbs most. By 5 eV that cross-section has risen further, to 79. The sphere's plasmon needs ε₁ near −3.5 and a small ε₂.", "From 4.60 eV to 5.93 eV, ε₁ is negative for one polarisation and positive for another, and that is the widest of several such stretches. But to count as hyperbolic it has to be larger in size than ε₂ in both, and no such range is 0.05 eV wide. Within that stretch it comes nearest at 5.28 eV, where ε is −3.3 + 5.3i across c and 0.88 + 6.2i along c."]}, "run_times": {"this_property": ["r²SCAN single point with independent-particle optics (5 atoms, 500 k-points, 75 bands, k·p interpolation between the k-points): 38 s on 4 vCPUs (AMD EPYC)."]}}